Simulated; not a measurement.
{"formula": "K3AgF7", "space_group": "Cm", "property": "magnetic ground state among collinear orders", "method": {"name": "r²SCAN", "program": "dft", "known_error": "On insulators without a U in our tests, it told rightly whether a magnet has a net moment or is an antiferromagnet in 124 of 135, missed measured ordered moments by 0.4 μB on average, and gave an order to 9 of 22 that really have none. Its competing phases and elements may have used any of our builds. Put on one zero, their energies agreed within 0.13 meV per atom in nine of ten, but about one magnetic run in fifty ended in another state."}, "notes": ["The moments are spins alone, and a site's is that within a sphere whose radius is about 0.4 of its atom's shortest bond.", "A label such as F1 counts that element's sites, in the structure's order."], "caution": "Some of these results are doubtful; see the notes after them.", "values": {"magnetic_order": "ferromagnetic", "kind_of_order_is_decided_in_this_method": false, "net_moment_μB_per_formula_unit": 1.0, "magnetisation_T": 0.063, "site_moments_μB": {"Ag": 0.37, "F1": 0.21, "F2": 0.25, "F4": 0.03}, "list_of_orders": [{"order": "spins opposed in all of the Ag–Ag pairs at 5.27 Å and none at 7.05 Å", "energy_meV_per_magnetic_atom": -0.1}, {"order": "spins opposed in half of the Ag–Ag pairs at 5.27 Å and none at 7.05 Å", "energy_meV_per_magnetic_atom": 0.0}, {"order": "parallel spins", "energy_meV_per_magnetic_atom": 0}, {"order": "spins opposed in all of the Ag–Ag pairs at 5.27 Å and all at 7.05 Å", "energy_meV_per_magnetic_atom": 0.0}]}, "structure": {"cell": {"a": 7.235, "b": 7.674, "c": 7.046, "beta": 108.97}, "sites": [["K", "2a", 0, 0, 0], ["K", "4b", 0.1108, 0.2631, 0.549], ["Ag", "2a", 0.4976, 0, 0.0626], ["F", "2a", 0.3763, 0, 0.3029], ["F", "2a", 0.6071, 0, 0.8208], ["F", "2a", 0.9078, 0, 0.6146], ["F", "4b", 0.1755, 0.3208, 0.2029], ["F", "4b", 0.3177, 0.1765, 0.9188]], "relaxed_in": "r²SCAN", "starting_structure": "a calculated one from the Alexandria database"}, "ground_state": {"method": "r²SCAN", "program": "dft", "energy_above_hull_meV_per_atom": 43}, "notes_on_the_results": {"notes": ["By their coarse meshes of k-points, the list's energies can be several meV off.", "The lowest orders that were compared lie within 1 meV per magnetic atom of each other, so in this method the crystal would order only below about 10 K, if at all, unless other pairs of spins couple more strongly.", "The crystal's relaxation moved far from the starting structure.", "The magnetic order is undecided, since the lowest states are too close to rank with confidence. One of them has opposed spins and no net moment, and the values are for another.", "No state is clearly lower than this one, of those found from 11 collinear starts. The list's distances and energies, per Ag, are from rougher runs with fewer k-points, on the structure relaxed from parallel spins. With the full k-points, and relaxed only where that promised a gain, the best other state lies 0.1 meV per Ag lower. That is so slight that parallel spins are shown by convention. The list leaves out further states, from +0.1 up.", "Without a U, the gap in r²SCAN of a compound with moments on an open d shell can be several times too narrow."]}}